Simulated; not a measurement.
{"property": "adsorption energy", "adsorbate": "GeCl4", "adsorbate_name": "germanium tetrachloride", "adsorbate_formula": "Cl4Ge", "surface": "bare NiAl(110)", "series": ["Adsorption of the compounds MCl4 on bare NiAl(110), changing the central atom M", "Adsorption of GeCl4 on bare silicides and aluminides, changing the compound"], "definition": "The energy of the slab with one adsorbate, less those of the relaxed clean slab and the free adsorbate, so that a negative one means binding. It has no zero-point, thermal or spin–orbit term.", "method": "Plane-wave PAW DFT, with a dipole correction and Gaussian smearing of 0.2 eV, extrapolated to none. r²SCAN+rVV10 relaxed the slabs at a cutoff of 570 eV with a shifted 2×2 mesh, and their energies are single points with a Γ-centred 3×3 mesh. rev-vdW-DF2 and vdW-DF2 each relaxed the lowest structure and its references again, with no search of its own (so a looser form may be lower in it) and with the slab scaled to its own lattice, at 510 eV (570 for vdW-DF2). The free adsorbate is in a box, at Γ with 0.01 eV of smearing. The DFT code's cutoffs are the middle of a smooth edge, and its single points have its search for lower electronic states. The slab's runs have no spin.", "slab": "The slab was cut from the bulk crystal, with 4 atomic layers. The lowest 2 are held at the bulk's places. Its cell has 32 Ni and 32 Al, and one adsorbate on one side, which is 1.08 per nm².", "search": "The learned potential PET-MAD with D3 and another learned potential proposed poses from 208 starts and 48 further moves. DFT took a few steps in 13 trials, and went on to relax 7. The search was for the whole molecule, and didn't look for its reactions, whose products may lie much lower. Starts were put in contact, so a barrier may lie between the gas and a structure here.", "known_errors": "Against 16 measured energies of NH₃ and small organic molecules on Cu, Ag, Au and Pt, r²SCAN+rVV10 failed our check. It missed them by 0.22 eV on average (31% of their mean), always binding too strongly, and changes between like cases by 0.22 eV (42%). The other methods' errors in the energies were 11% in rev-vdW-DF2, 34% in vdW-DF2 and 55% in RPBE (4 cases). None of those adsorbates had Cl or Ge. Against the RPA on its own structures, on Cu, Ru, Mo and TiN, r²SCAN+rVV10 bound molecules more strongly by 0.42 eV on average (44%, in 38 cases), and atoms and radicals by 0.45 eV (12%, in 17). rev-vdW-DF2 did so by 21% and 13%. In 70 random cases, two searches that were at least as thorough as this one differed by over 0.05 eV in five (by up to 1.2 eV, or about 50%), and in a sixth only one of them found a minimum with the molecule whole. So a lower structure is missed in a few per cent or more. In 25 cases, 1.3 to 2 times the area moved the energy by 0.02 eV on average (1%), and 0.19 at most. On ten metallic faces two more held layers moved CO's and O's energies by 0.06 eV on average (2%), and by 0.13 at most.", "adsorption_energy_eV": {"r²SCAN+rVV10": -0.4, "rev-vdW-DF2": -0.38, "vdW-DF2": -0.39}, "agreement": "The 3 functionals agree on the sign. They span 0.02 eV, or 5% of r²SCAN+rVV10's value.", "lower_product_from_another_start": {"about": "So in r²SCAN+rVV10 the whole adsorbate is at best metastable. The barrier to this wasn't calculated and may be high, and other products may lie lower.", "binding": "It is split into Cl3Ge (bonded to the surface's Al and Ni) and Cl (bonded to the surface's Al and Ni). Within the adsorbate 1 Ge–Cl bond opened.", "energy_from_the_same_zero_eV": {"r²SCAN+rVV10": -2.49, "rev-vdW-DF2": -2.44, "vdW-DF2": null}, "why_null": {"vdW-DF2": "It didn't keep this form in that functional. It is split into Ge (bonded to the surface's Ni) and 4 × Cl (bonded to the surface's Al). Within the adsorbate 4 Ge–Cl bonds opened."}}, "in_r²SCAN+rVV10": {"geometry": {"about": "A bond here is a distance within 0.4 Å of the sum of two covalent radii, or 0.3 Å with H.", "binding": "No atom of it is within bonding distance of the surface, and it has no ordinary hydrogen bond.", "pair_that_comes_nearest_to_a_bond_ang": {"adsorbate Cl to surface Al": 3.63}, "height_of_its_lowest_Cl_over_the_outermost_Al_and_Ni_ang": 3.61, "its_most_changed_bonds_free_and_adsorbed_ang": {"Ge–Cl": [[2.115, 2.121], [2.115, 2.119], [2.115, 2.117], [2.114, 2.115]]}, "largest_move_in_the_slab_but_for_H_ang": {"Ni": 0.01}, "shortest_distance_to_its_periodic_images_ang": 6.8}, "parts_of_the_energy_eV": {"straining_the_slab": 0.0, "straining_the_adsorbate": 0.0, "joining_the_two_in_those_shapes": -0.4}, "rVV10's_term_within_the_whole_eV": -0.3, "bader_charges_e": {"net_on_the_adsorbate's_atoms": -0.06}, "dipole_of_the_free_adsorbate_debye": 0.0, "work_function_clean_and_covered_eV": [4.87, 4.7], "vibrations": {"about": "Harmonic and unscaled. The slab is fixed. Modes against the surface are rough, and those under 100 cm⁻¹ aren't listed.", "free_per_cm": [450, 448, 448, 387, 168, 168, 168, 123, 123], "adsorbed_per_cm": [450, 439, 437, 379, 166, 165, 162, 125, 122], "change_of_zero_point_energy_on_adsorption_eV": 0.0}, "structure": {"about": "In Å, from the slab's nearest atom, with z along the outward normal.", "cell_ang": [[11.43, 0.0, 0.0], [-5.715, 8.082, 0.0], [0.0, 0.0, 27.0]], "adsorbate": ["Ge 0.21 1.91 4.26", "Cl -0.89 3.59 3.61", "Cl 2.19 2.03 3.52", "Cl -0.70 0.13 3.56", "Cl 0.25 1.88 6.38"], "nearest_atoms_of_the_slab": ["Al 0.00 0.00 0.00", "Al 0.00 4.04 0.00", "Ni 1.42 2.02 -0.19", "Al 2.86 4.04 0.00", "Al 2.86 0.00 0.00", "Al -2.86 4.04 0.00", "Ni -1.43 2.02 -0.19", "Al -2.86 0.00 0.00", "Ni 4.29 2.02 -0.19", "Ni -1.43 -2.02 -0.19"]}}, "as_the_other_functionals_relaxed_it": {"rev-vdW-DF2": {"lattice_longer_by_percent": 0.8, "distance_from_its_Cl_to_Al_ang": 3.57}, "vdW-DF2": {"lattice_longer_by_percent": 2.8, "distance_from_its_Cl_to_Al_ang": 3.56}}, "orbital_levels_from_the_vacuum_eV": {"about": "An empty level within 1.2 eV of the vacuum is left out.", "r²SCAN+rVV10": {"free_adsorbate": {"highest_filled": -8.57, "lowest_empty": -3.28}}}, "runs_below": "They are those on the slab with its adsorbate, and any that ran out of memory. The references' had like inputs, and are left out with their warnings. The first steps were stopped after six on purpose, which the DFT code can call a failure.", "run_times": ["relaxations with a learned potential, and not DFT (69 atoms): 23 s on one shared H100.", "search for poses with the learned potential PET-MAD-S 1.6.0 and D3 (69 atoms): 931 s on 16 vCPUs (AMD EPYC).", "r²SCAN+rVV10 first steps from several poses in the DFT code, 4 runs (69 atoms): 356 to 666 s each on 8 vCPUs (AMD EPYC, Intel Xeon).", "r²SCAN+rVV10 relaxation, 4 runs (69 atoms): 91 to 300 s each on 8 vCPUs (AMD EPYC, Intel Xeon).", "r²SCAN+rVV10 forces at displaced structures, for vibrations, in the DFT code (69 atoms): 1,184 s on 8 vCPUs (AMD EPYC).", "r²SCAN+rVV10 single point, 4 runs (69 atoms): 227 to 502 s each on 8 vCPUs (AMD EPYC, Intel Xeon).", "rev-vdW-DF2 relaxation, 2 runs (69 atoms): 133 to 134 s each on 8 vCPUs (AMD EPYC).", "rev-vdW-DF2 single point, 2 runs (69 atoms): 55 to 77 s each on 8 vCPUs (AMD EPYC, Intel Xeon).", "vdW-DF2 relaxation, 2 runs (69 atoms): 289 to 420 s each on 8 vCPUs (AMD EPYC, Intel Xeon).", "vdW-DF2 single point, 2 runs (69 atoms): 105 to 263 s each on 8 vCPUs (Intel Xeon)."]}